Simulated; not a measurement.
{"formula": "Nb2Pd8As", "space_group": "Immm", "property": "orbital make-up of the electronic states", "method": {"name": "r²SCAN, with Löwdin's projections of the states", "program": "our DFT code", "known_error": "In our tests on 61 crystals, our DFT code and VASP agreed within 0.05 eV on a centre and 1 point on a share nine times in ten, but another choice of orbitals often changes a share by 10 to 60% of itself, and typically moves a centre by 0.1 eV, or by 0.3 for an early metal's d and 0.7 for a metal's p."}, "notes": ["Our DFT code projects the states on free atoms' orbitals, made orthogonal by Löwdin's method, and our own script averages over energy, so counts and shares are approximate.", "A shell's centre is the mean energy of the middle 80% of its filled states, over all its element's atoms, and its marks are the means around their 10% and 90% points. Its count includes its share of the bonds, so a formally empty shell has one too.", "Energies are from the Fermi level, and states are counted down to −12 eV, or −17 for Nb 4d, As 4s and As 4p. A shell may have gaps between its marks, so its centre is a mean and needn't be a level. Weight in a distant band can pull a mark far out, and the centre too.", "Densities of states are of both spins, and are converged to about 5%, except beside narrow peaks and in dips. Those at the Fermi level are averaged over about 0.1 eV, so beside a steep edge they take in its tail.", "The rest of the states lies in shells that aren't named, such as most elements' outer s, or in no orbital, as between the atoms. Most metals' empty p shells aren't projected on, so their neighbours' counts and shares take in part of that weight."], "values": {"filled_shells": {"Nb 4d": {"electrons_per_atom": 4.0, "centre_eV": -3.16, "lower_mark_eV": -5.6, "upper_mark_eV": -0.4}, "Pd 4d": {"electrons_per_atom": 9.2, "centre_eV": -3.71, "lower_mark_eV": -5.6, "upper_mark_eV": -1.9}, "As 4s": {"electrons_per_atom": 1.5, "centre_eV": -12.85, "lower_mark_eV": -13.3, "upper_mark_eV": -5.9}, "As 4p": {"electrons_per_atom": 3.5, "centre_eV": -5.32, "lower_mark_eV": -7.1, "upper_mark_eV": -1.4}}, "states_at_the_fermi_level_per_eV_per_atom": 0.47, "mean_states_per_eV_per_atom_in_ranges_from_the_fermi_level": {"−1.5 to 0 eV": 0.42, "−0.3 to 0 eV": 0.45, "0 to 0.3 eV": 0.58, "0 to 1.5 eV": 0.87}, "shares_at_the_fermi_level_percent": {"Nb 4d": 42, "Pd 4d": 31, "As 4p": 6, "As 4s": 1, "the rest": 20}, "states_at_the_fermi_level_per_eV_per_atom_of_its_element": {"Nb 4d": 1.11, "Pd 4d": 0.2, "As 4s": 0.033, "As 4p": 0.31}}, "structure": {"cell": {"a": 4.578, "b": 5.622, "c": 13.518}, "sites": [["Nb", "4i", 0, 0, 0.1907], ["Pd", "4g", 0, 0.2477, 0], ["Pd", "4j", 0.5, 0, 0.3096], ["Pd", "8l", 0, 0.2616, 0.3636], ["As", "2c", 0.5, 0.5, 0]], "relaxed_in": "r²SCAN", "starting_structure": "a calculated one from the Alexandria database"}, "ground_state": {"method": "r²SCAN", "program": "our DFT code", "energy_above_hull_meV_per_atom": 87, "magnetic_order": "none"}, "notes_on_the_results": {"notes": ["Within 1.5 eV of the Fermi level the density of states, per eV and atom and averaged over about 0.1 eV, is highest (1.11) at +1.20 eV. Within 1.5 eV of the Fermi level it is lowest (0.21) at −0.80 eV."]}, "run_times": {"this_property": ["Our DFT code, r²SCAN single point with density of states (11 atoms, 8×8×8 k-mesh, 15×15×15 k-mesh for the density of states): 34 s on 16 vCPUs (AMD EPYC)."]}}